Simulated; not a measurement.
{"formula": "Sr2InTaO6", "space_group": "I4/m", "property": "point defect", "of": {"defect": "interstitial H"}, "method": {"name": "r²SCAN supercell at one k-point, searched from several starting structures in PBEsol, corrected for its size, and set against HSE06's band edges", "program": "VASP 6.6.1, with our DFT code for the band edges and the permittivity, and pydefect 0.10.1 for the correction"}, "notes": ["Charges from +1 to −1 were calculated, in a supercell of 60 atoms whose images lie 9.9 Å apart. There, at one mean-value k-point, away from Γ, VASP relaxed twelve defect structures with PBEsol, and then, with r²SCAN, the best at each charge that the defect held. A relaxation stops, often at its first step in the second functional, once it is predicted to gain under 4 meV more in the first or 8 meV in the second, and that gain is counted. One that runs out of steps may have up to 50 meV left. The size correction (after Kumagai and Oba) uses a static permittivity of 20 to 28 by axis.", "The band edges are HSE06's, by our DFT code, 5.9 eV apart. Aligned by the mean electrostatic potential, HSE06's valence-band top lies 0.75 eV below r²SCAN's, and its conduction-band bottom 0.31 eV above r²SCAN's, whose gap is 4.84 eV with the supercell's settings. These values leave out spin–orbit coupling, which narrows the ground state's gap by 0.04 eV. Unless it is said below, a deep level stays put while those edges move, so its depth changes by that edge's shift.", "Only its likeliest places were calculated, so a lower one may have been missed. Only the nearest neighbours are listed, so longer bonds may be left out.", "The remaining notes are on the crystal's structure and ground state.", "A real form can lie above another if it is made at high pressure or temperature. DFT can also misrank two forms, as r²SCAN puts rutile above anatase, and hcp Co above bcc.", "In a wide-gap oxide of Ti, V, Nb, Ta, Mo or W, the gap in r²SCAN is typically 0 to 15% below the measured edge of absorption, by our tests."], "caution": "Some of these results are doubtful; see the notes after them.", "values": {"stable_charges": null, "transition_levels": null, "formation_energy_with_fermi_level_at_valence_band_top_eV": null, "formation_energy_with_fermi_level_in_mid_gap_eV": null}, "structure": {"cell": {"a": 5.707, "c": 8.248}, "sites": [["Sr", "4d", 0, 0.5, 0.25], ["In", "2a", 0, 0, 0], ["Ta", "2b", 0, 0, 0.5], ["O", "4e", 0, 0, 0.2596], ["O", "8h", 0.2063, 0.3144, 0]], "relaxed_in": "r²SCAN", "starting_structure": "a calculated one from the Materials Project"}, "ground_state": {"method": "r²SCAN", "program": "our DFT code", "energy_above_hull_meV_per_atom": 7, "magnetic_order": "none"}, "notes_on_the_results": {"notes": ["The defect's levels aren't settled, since at a charge of −1 the whole cell rearranged. Started from the same rearrangement, the perfect supercell falls by 0.21 eV in PBEsol, so at the search's rough settings the crystal itself isn't stable.", "The study goes on without counting those runs of the defect, so none of the numbers below is settled. Started from the distortion around one of the defect's states, the perfect supercell falls by 0.31 eV in PBEsol, and each state's energy may hold a gain of that kind. As the Fermi level rises through the gap, the defect's charge goes from +1 to −1. (+1/−1) lies 4.21 eV above the valence-band top and 1.69 eV below the conduction-band bottom. It takes more than one electron at once (negative U), and there the charge 0 lies 0.78 eV higher with its electron self-trapped (and its self-interaction taken out).", "At a charge of +1, it has 1 O at 1.02 Å. At a charge of −1, it has 1 Ta at 1.85 Å, 2 O at 2.15 to 2.18 Å and 2 Sr at 2.32 to 2.38 Å.", "Formation energy, not settled: 0.88 eV with the Fermi level in mid-gap (−2.07 eV at the valence-band top and 0.45 eV at the conduction-band bottom), under the conditions of growth that favour the defect most, with a chemical potential, counted from the element at 0 K, of −0.71 eV for H, in equilibrium with H₂ gas at 1000 K and 1 bar. Steam and other gaseous compounds are counted only as solids at 0 K, so in a crystal that hydrogen reduces easily the true energy is higher. Where the energy is below zero, the defect would form until it had moved the Fermi level. From H₂ gas at 1000 K and 1 bar, whatever else that would form, H⁺ costs −2.07 eV with the Fermi level at the valence-band top.", "At a charge of −1 at least one starting structure didn't settle, or rearranged the whole cell, and is left out.", "These further numbers aren't settled. Another state at a charge of −1 isn't counted, since the whole cell rearranged. If it is counted, then by r²SCAN's own states, at +1, 0 and −1, without the trapped one, (+1/−1) lies 1.76 eV below the conduction-band bottom. A rearranged cell's energy may include the 0.21 eV that the perfect supercell gains too. The distortion that traps the electron costs 0.98 eV, so that its light would peak at 4.02 eV.", "The remaining notes are on the crystal's structure and ground state.", "The crystal lies 7 meV per atom above another structure of this formula, a measured one (COD 1544359) in space group P2_1/c."], "on_the_method": {"known_error": "This sort of defect wasn't checked systematically, but donors' levels deeper than 0.1 eV were 0.4 eV from measured ones on average, and anion vacancies' 0.6 eV; formation energies were 0.5 eV off for Schottky and Frenkel pairs, nearly all in halides, and a like calculation of neutral oxygen vacancies was 0.8 eV off."}}, "run_times": {"this_property": ["Our DFT code, HSE06 single point with band energies (10 atoms, 4×4×4 k-mesh, bands at 3 k-points): 43 s on 16 vCPUs (AMD EPYC).", "Our DFT code, r²SCAN single point with band energies (10 atoms, 5×5×5 k-mesh, bands at 4 k-points): 7 s on 4 vCPUs (AMD EPYC).", "Our DFT code, r²SCAN DFPT Γ-point phonons, permittivity and Born charges with their ground state (10 atoms, 4×4×4 k-mesh, further k-points of its own for the field's response): 16 s on 16 vCPUs (AMD EPYC).", "pydefect, finite-size charge corrections, 21 runs: 2 to 4 s each on 4 vCPUs, summing to 58 s.", "Its runs, timed or not, include those on the perfect crystal, and any on an element, but not those behind its hull of competing phases."]}}